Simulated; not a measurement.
{"formula": "CaAuGaAl", "space_group": "Cmc2_1", "property": "plasma frequency and Fermi velocity", "method": {"name": "r²SCAN", "program": "The DFT code and BoltzTraP2 26.3.1", "known_error": "In our tests on 28 metals, its plasma frequencies missed the measured ones by 13% in the median and were mostly too high, most of all in the magnets Fe and FeSn, at 1.7 and 2.6 times the measured."}, "notes": ["BoltzTraP2 interpolated the bands from 4184 irreducible k-points. The sums over the Fermi surface are at 300 K, without spin–orbit coupling. The plasma frequency is Drude's, unscreened. All electrons are taken to have one mean free path λ, which isn't calculated. Correlations that make electrons heavier are left out."], "values": {"plasma_frequency_eV": 4.57, "rms_fermi_velocity_1e5_m_per_s": 7.63, "resistivity_times_mean_free_path_1e-16_ohm_m2": 18.9, "lowest_plasma_frequency_eV": 4.07, "highest_plasma_frequency_eV": 5.36, "resistivity_times_mean_free_path_along_best_axis_1e-16_ohm_m2": 13.9, "resistivity_times_mean_free_path_along_worst_axis_1e-16_ohm_m2": 23.7}, "structure": {"cell": {"a": 4.43, "b": 10.329, "c": 6.881}, "sites": [["Ca", "4a", 0, 0.0799, 0], ["Au", "4a", 0, 0.2083, 0.4986], ["Ga", "4a", 0, 0.3747, 0.1975], ["Al", "4a", 0, 0.3628, 0.8104]], "relaxed_in": "r²SCAN", "starting_structure": "a calculated one from the Open Quantum Materials Database"}, "ground_state": {"method": "r²SCAN", "program": "dft", "energy_above_hull_meV_per_atom": 52, "magnetic_order": "none"}, "notes_on_the_results": {"notes": ["The plasma frequency is 5.36 eV along a, 4.17 along b and 4.07 along c, with a root mean square of 4.57. On their own k-mesh, these sums have 0.27 states per eV and atom at the Fermi level.", "The resistivity times λ is 13.9 × 10⁻¹⁶ Ω m² along a, 22.7 along b and 23.7 along c, with a harmonic mean of 18.9."]}, "run_times": {"this_property": ["r²SCAN single point with band energies (8 atoms, 300 k-points, bands at 102 k-points): 42 s on 4 vCPUs (Intel Xeon).", "r²SCAN single point with band energies, 9 runs (8 atoms, 300 k-points): from 11 s (bands at 320 k-points) to 96 s (bands at 2,092 k-points) on 16 vCPUs, summing to 6.0 min.", "BoltzTraP2, band interpolation and Boltzmann transport, 4 runs (8 atoms, 4 bands): from 7 s (102 irreducible k-points) to 20 s (1,540 irreducible k-points) on 4 vCPUs (AMD EPYC), summing to 43 s.", "BoltzTraP2, band interpolation and Boltzmann transport (8 atoms, 4 bands, 4,184 irreducible k-points): 58 s on 32 vCPUs (AMD EPYC).", "Together these used 2.2 vCPU-hours."]}}